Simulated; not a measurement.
{"formula": "In2CrPuO8", "space_group": "Cmmm", "property": "orbital make-up of the electronic states", "method": {"name": "r²SCAN+U (U = 1 eV on Cr and 1 eV on Pu), with Löwdin's projections of the states", "program": "dft", "known_error": "We haven't tested it with a U on an f shell, and without a U another choice of orbitals often changes a share by 10 to 60% of itself, and typically moves a centre by 0.1 eV, or by 0.3 for an early metal's d and 0.7 for a metal's p."}, "notes": ["The DFT code projects the states on free atoms' orbitals, made orthogonal by Löwdin's method, and our own script averages over energy, so counts and shares are approximate.", "A shell's centre is the mean energy of the middle 80% of its filled states, over all its element's atoms, and its marks are the means around their 10% and 90% points. Its count includes its share of the bonds, so a formally empty shell has one too.", "What a shell has below the lowest energy that is counted, as in the 2s bands of N, O and F, is left out, so its count can be short.", "Energies are from the valence-band top, and states are counted down to −12 eV, or −17 for In 5s. A shell may have gaps between its marks, so its centre is a mean and needn't be a level. Weight in a distant band can pull a mark far out, and the centre too.", "The U lowers the filled states of the shell that it acts on and raises the empty ones, so these figures depend on its size.", "In reality the 5f states of Pu are much changed by spin–orbit coupling and by correlation, which are left out, so their figures are only a rough guide.", "The shares of the highest filled and the lowest empty state are means over any states that are degenerate with them. Those within 0.3 eV can differ, since a flatter band nearby can outweigh that state.", "The rest of the states lies in shells that aren't named, such as most elements' outer s, or in no orbital, as between the atoms. Most metals' empty p shells aren't projected on, so their neighbours' counts and shares take in part of that weight.", "The d shell of Pu is wide enough to take in part of the neighbours' states, so its weight in the filled states can be too high.", "These states are calculated without spin–orbit coupling, which would split In 5p.", "The remaining notes are on the crystal's structure and ground state.", "In our tests on oxides, the gap in r²SCAN with a U missed measured ones by 0.5 eV on average, and was about as often too wide as too narrow.", "r²SCAN+U can choose the wrong magnetic order, or give one to a crystal that really has none."], "caution": "The crystal's structure or ground state is in some doubt; see the notes after the results.", "structure": {"cell": {"a": 6.7, "b": 6.882, "c": 6.425}, "sites": [["In", "4k", 0, 0, 0.2375], ["Cr", "2b", 0.5, 0, 0], ["Pu", "2c", 0.5, 0, 0.5], ["O", "4g", 0.2224, 0, 0], ["O", "4h", 0.1965, 0, 0.5], ["O", "8n", 0, 0.3181, 0.2365]], "relaxed_in": "r²SCAN+U (U = 1 eV on Cr and 1 eV on Pu)", "starting_structure": "a calculated one from the Alexandria database"}, "values": {"filled_shells": {"In 5s": {"electrons_per_atom": 0.5, "centre_eV": -5.74, "lower_mark_eV": -8.8, "upper_mark_eV": -2.9}, "In 5p": {"electrons_per_atom": 0.7, "centre_eV": -4.08, "lower_mark_eV": -5.6, "upper_mark_eV": -1.8}, "Cr 3d": {"electrons_per_atom": 3.9, "centre_eV": -3.23, "lower_mark_eV": -5.3, "upper_mark_eV": -0.7}, "Pu 6d": {"electrons_per_atom": 1.5, "centre_eV": -4.25, "lower_mark_eV": -6.0, "upper_mark_eV": -2.4}, "Pu 5f": {"electrons_per_atom": 4.7, "centre_eV": -2.3, "lower_mark_eV": -4.2, "upper_mark_eV": -0.9}, "O 2p": {"electrons_per_atom": 4.7, "centre_eV": -3.06, "lower_mark_eV": -5.3, "upper_mark_eV": -1.3}}, "shares_within_0.3_eV_of_the_valence_band_top_percent": {"O 2p": 53, "Cr 3d": 39, "In 5p": 2, "Pu 5f": 1, "Pu 6d": 1, "the rest": 4}, "shares_within_0.3_eV_of_the_conduction_band_bottom_percent": {"O 2p": 36, "Cr 3d": 35, "Pu 5f": 24, "In 5p": 1, "the rest": 3}, "shares_of_the_highest_filled_state_percent": {"O 2p": 57, "Cr 3d": 39, "In 5p": 1, "Pu 6d": 1, "the rest": 3}, "shares_of_the_lowest_empty_state_percent": {"Cr 3d": 39, "O 2p": 28, "Pu 5f": 25, "In 5p": 4, "the rest": 4}, "other_spins_edge_below_the_valence_band_top_eV": 0.92, "other_spins_edge_above_the_conduction_band_bottom_eV": 1.25, "top_and_bottom_have_opposite_spins": false}, "ground_state": {"method": "r²SCAN+U", "program": "dft", "energy_above_hull_meV_per_atom": 127, "magnetic_order": "ferromagnetic"}, "notes_on_the_results": {"notes": ["The remaining notes are on the crystal's structure and ground state.", "The ground state's moments on plutonium are the spins alone, without the orbital moments that spin–orbit coupling brings. The real moments on plutonium, and their order, may be quite different, or they may vanish.", "The gap depends on the magnetic order: on the k-points of the final runs in r²SCAN+U, an order with opposed spins at +1.9 meV per Cr or Pu atom has a gap about 0.3 eV wider than the given order's.", "The electrons with a U may settle in several states, and this is the lowest that a search found in this cell."]}, "run_times": {"this_property": ["r²SCAN+U single point with density of states (12 atoms, 180 k-points, 1,296-point k-mesh for the density of states, spin-polarised): 38 s on 16 vCPUs (Intel Xeon)."]}}